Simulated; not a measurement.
{"formula": "ZnO", "space_group": "P6_3mc", "property": "the electronic and static permittivities, Born charges and optical vibrations at Γ", "method": {"name": "the dielectric response, starting from the crystal as relaxed in r²SCAN+D3", "program": "our DFT code", "run_in": "r²SCAN+D3", "as_run": ["Our DFT code calculated the response to a field and the vibrations at Γ by perturbation theory in r²SCAN+D3, for the relaxed crystal. The k-mesh may be coarse for the vibrations. It wasn't refined further, since a small error in their forces would change the static permittivity by under 4%."], "by_quantity": ["birefringence: r²SCAN+D3, of the electrons alone, at long wavelengths; in size", "refractive index: r²SCAN+D3, of the electrons alone, at long wavelengths"], "in_general": "Perturbation theory gives the electronic permittivity and, except in most magnets, the Born charges. Where it can't take the ground state's functional, another stands in. Harmonic vibrations give the ions' part. Against measurements, r²SCAN's electronic permittivity was typically 5% off (HSE06's 2%), at worst 31% high or 66% low, and the top frequency 3%. Across 120 crystals, r²SCAN's static permittivity was typically 4% off below 20, and 21% above. Our DFT code gives the electrons' response and force constants. A repeat uses VASP. Our own scripts take slopes where runs give only forces or Berry phases, impose symmetry and sum rules, find the modes, and apply Gonze and Lee's formulas.", "caveats": ["In our tests r²SCAN's ε∞ was 7% above measurement in GaAs, but 29% in Cu₂O, whose band edge has d states."]}, "caution": "Some of these results are doubtful; see the notes after them.", "structure": {"cell": {"a": 3.225, "c": 5.191}, "sites": [["Zn", "2b", "1/3", "2/3", 0], ["O", "2b", "1/3", "2/3", 0.38]], "relaxed_in": "r²SCAN+D3", "starting_structure": "a measured one from the Crystallography Open Database"}, "values": {"electronic_permittivity": 4.35, "static_permittivity": 8.9, "refractive_index": 2.086, "birefringence": 0.014, "lowest_optical_vibration_at_Γ_in_cm⁻¹": 91, "highest_vibration_at_Γ_without_the_longitudinal_shift_in_cm⁻¹": 550, "highest_vibration_at_Γ_with_the_longitudinal_shift_in_cm⁻¹": 574}, "notes_on_the_results": {"notes": ["Our DFT code calculated the response to a field and the vibrations at Γ by perturbation theory in r²SCAN+D3, for the relaxed crystal. The k-mesh may be coarse for the vibrations. It wasn't refined further, since a small error in their forces would change the static permittivity by under 4%.", "Electronic permittivity ε∞, with the ions held: 4.33 in the plane of a and b and 4.39 along c, with a mean of 4.35. Well below the gap and above the vibrations, the mean gives a refractive index of 2.086, and the birefringence is 0.014, with the higher index for a field along c. In r²SCAN+D3, whose gaps are usually too narrow, the least direct gap is only 1.25 eV, so the index and the figures that follow from it may be too large. In our tests r²SCAN's ε∞ was 7% above measurement in GaAs, but 29% in Cu₂O, whose band edge has d states.", "Born charges in e, as means over directions: Zn +2.10, O −2.10. For a shift and a field along c they are +2.13 and −2.13.", "Static permittivity, with the ions free and the cell held: 8.64 in the plane of a and b and 9.49 along c, with a mean of 8.93. Of the 4.57 that the ions add to the mean, 2.87 comes from the vibration at 406 cm⁻¹ (kinetic energy 80% O and 20% Zn) and 1.70 from that at 382 cm⁻¹ (80% O and 20% Zn). The polar vibrations' mean frequency, weighted by what each adds and taken over inverse squares, is 397 cm⁻¹.", "Optical vibrations at Γ, without the longitudinal shift, in cm⁻¹: 91 (×2), 261, 382*, 406* (×2), 438 (×2), 550. Those marked * are infrared-active. The lowest one's kinetic energy is 85% Zn and 15% O, and the highest one's 98% O. With the field that a long polar wave brings, the highest frequency in any direction is 574 cm⁻¹, and that vibration's kinetic energy is 80% O and 20% Zn."], "on_the_method": {"caveats": ["In r²SCAN+D3, whose gaps are usually too narrow, the least direct gap is only 1.25 eV, so the index and the figures that follow from it may be too large."]}}, "run_times": {"this_calculation": ["Our DFT code, r²SCAN+D3 DFPT Γ-point phonons, permittivity and Born charges with their ground state (4 atoms, 600 k-points, 1,152-point k-mesh for the field's response in a reduced basis): 4.2 min on 4 vCPUs (Intel Xeon)."]}}